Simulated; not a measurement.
{"formula": "K2MoAs2O9", "space_group": "P2_1/c", "property": "relaxed structure and formation energy", "method": {"name": "r²SCAN", "program": "dft", "known_error": "On oxides and halides in our tests, it missed measured formation enthalpies by 0.07 eV per atom and volumes by 1% on average. Its competing phases and elements may have used any of our builds. Put on one zero, their energies agreed within 0.13 meV per atom in nine of ten, but about one magnetic run in fifty ended in another state."}, "notes": ["A learned potential took the relaxation's first steps, and DFT finished it. No distortion of lower symmetry was looked for, except any that an order of spins or orbitals brings, so the crystal may be unstable against one.", "The hull is built from a list of measured and predicted phases of these elements, in the same method. Most of those were relaxed by a learned potential and then loosely by DFT, which in a few left the potential's cell as it was.", "In our tests the cohesive energies of 22 transition metals missed by 0.4 eV per atom on average, and a compound carries its elements' errors in proportion.", "A label such as K1 counts that element's sites, in the structure's order.", "The formation energy is relative to bcc K, bcc Mo, black As (not its usual form) and O₂ molecules.", "Our list of phases has no other structure of this formula, so none was compared.", "In a wide-gap oxide of Ti, V, Nb, Ta, Mo or W, the gap in r²SCAN is typically 0 to 15% below the measured edge of absorption, by our tests."], "values": {"formation_energy_eV_per_atom": -1.813, "energy_above_hull_meV_per_atom": 0, "cohesive_energy_eV_per_atom": 4.57, "band_gap_eV": 3.1, "gap_is_direct": true, "least_direct_gap_eV": 3.1, "density_g_per_cm3": 3.49, "volume_Å3_per_atom": 15.91, "magnetic_order": "none", "dimensions_of_bonding": 3, "is_polar": false, "nearest_neighbours_Å": {"As–O": 1.63, "Mo–O": 1.71, "K–O": 2.61}, "neighbours": {"K1": "8 O (6 at 2.61 to 2.97 and 2 at 3.36 to 3.39 Å) [2 more O at 3.71 to 3.72 Å]", "K2": "8 O at 2.76 to 3.12 Å", "Mo": "6 O (2 at 1.71 to 1.72 and 4 at 1.98 to 2.21 Å, the nearest two 101° apart) [MoO₆ octahedron, uneven bonds, angles 74 to 101°]", "As1 and As2": "4 O at 1.63 to 1.77 Å [AsO₄ tetrahedron, angles 97 to 117°]", "O1": "1 As at 1.64 Å and 3 K (1 at 2.71, 1 at 2.87 and 1 at 3.12 Å)", "O2": "2 As at 1.77 Å (119° apart) and 1 K at 2.97 Å", "O3, O7 and O9": "1 As at 1.68 to 1.72 Å, 1 Mo at 1.98 to 2.15 Å (As–O–Mo 122 to 125°) and 1 K at 2.70 to 2.90 Å", "O4": "1 As at 1.63 Å and 2 K at 2.61 and 2.71 Å", "O5": "1 As at 1.67 Å, 1 Mo at 2.21 Å (As–O–Mo 126°) and 2 K at 2.91 and 3.36 Å", "O6": "1 Mo at 1.71 Å and 2 K at 2.75 and 2.88 Å", "O8": "1 Mo at 1.72 Å and 3 K (1 at 2.98, 1 at 3.05 and 1 at 3.39 Å)"}, "shortest_distances_of_other_pairs_Å": {"K–As": 3.63, "K–Mo": 3.72, "K–K": 3.94}, "lowest_mixture_of_other_formulas": [{"formula": "KMoO2(AsO4)", "space_group": "Pnma", "share_of_atoms": 0.643, "formation_energy_eV_per_atom": -1.883, "structure_is_from": "the Materials Project"}, {"formula": "KAsO3", "space_group": "Pbcn", "share_of_atoms": 0.357, "formation_energy_eV_per_atom": -1.671, "structure_is_from": "the Materials Project"}], "energy_above_that_mixture_meV_per_atom": -6}, "structure": {"cell": {"a": 7.458, "b": 13.931, "c": 9.537, "beta": 115.95}, "sites": [["K", "4e", 0.0356, 0.0902, 0.355], ["K", "4e", 0.3367, 0.5468, 0.6262], ["Mo", "4e", 0.4287, 0.216, 0.1724], ["As", "4e", 0.1342, 0.1594, 0.8087], ["As", "4e", 0.2809, 0.6659, 0.9649], ["O", "4e", 0.0692, 0.0557, 0.8542], ["O", "4e", 0.0718, 0.727, 0.8228], ["O", "4e", 0.2075, 0.2378, 0.9627], ["O", "4e", 0.2131, 0.5635, 0.0096], ["O", "4e", 0.295, 0.1569, 0.7295], ["O", "4e", 0.3053, 0.1404, 0.2422], ["O", "4e", 0.3504, 0.7457, 0.1165], ["O", "4e", 0.4476, 0.636, 0.3908], ["O", "4e", 0.4424, 0.6614, 0.8863]], "relaxed_in": "r²SCAN", "before_relaxation": {"source": "a measured one from the Crystallography Open Database", "space_group": "P2_1/c", "cell": {"a": 7.429, "b": 13.906, "c": 9.534, "beta": 116.06}, "sites": [["K", "4e", 0.0412, 0.0896, 0.362], ["K", "4e", 0.3325, 0.5486, 0.6257], ["Mo", "4e", 0.4237, 0.2171, 0.1694], ["As", "4e", 0.1301, 0.159, 0.8049], ["As", "4e", 0.2873, 0.6658, 0.9684], ["O", "4e", 0.0684, 0.0548, 0.8508], ["O", "4e", 0.0775, 0.7249, 0.8259], ["O", "4e", 0.2048, 0.2375, 0.9566], ["O", "4e", 0.2217, 0.5638, 0.0155], ["O", "4e", 0.2887, 0.1564, 0.7243], ["O", "4e", 0.2954, 0.1412, 0.2328], ["O", "4e", 0.3575, 0.7466, 0.1174], ["O", "4e", 0.4473, 0.6371, 0.3876], ["O", "4e", 0.4479, 0.6608, 0.8902]]}}, "measured": ["Measured at an unlisted temperature: a = 7.429 Å, b = 13.906 Å, c = 9.534 Å and β = 116.06° (Zid and Jouini, Acta Crystallographica C, 1996; COD 2004959). The relaxed volume is 0.7% larger. In the measured cell, the relaxed fractional coordinates put every atom within 0.09 Å of its measured place."], "notes_on_the_results": {"notes": ["Through its 6 O, Mo shares corners with 4 As. Through its 4 O, each As shares corners with 2 Mo and 1 As (As–O–As 119°). That count leaves out K.", "The relaxed crystal is itself among the listed phases, one from the Materials Project, and the Materials Project or the COD lists a sample in its space group.", "No moments survive from a start with parallel spins.", "The band gap is direct, at the zone-boundary point k = (0.5, 0, 0). The valence bands are as high at Γ, to within 0.01 eV. Here k is in the reciprocal axes of the conventional cell."]}, "run_times": {"relaxation_and_ground_state": ["The learned potential PET-MAD, first guess at the structure, which DFT may not use (56 atoms): 25 s on 4 vCPUs (AMD EPYC).", "r²SCAN single point, 2 runs (56 atoms): 23 s (12 k-points, spin-polarised) and 25 s (48 k-points) on 16 vCPUs (AMD EPYC).", "r²SCAN relaxation (56 atoms, 12 k-points, 6 steps): 30 s on 16 vCPUs (AMD EPYC).", "r²SCAN single point with band energies, 2 runs (56 atoms, 12 k-points): 24 s (bands at 15 k-points) and 52 s (bands at 74 k-points) on 16 vCPUs (AMD EPYC).", "Together these used 43 vCPU-minutes."]}}